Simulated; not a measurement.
{"formula": "Hf3ZrZnGa11", "space_group": "P4mm", "property": "optical response and colour of a metal", "method": {"name": "r²SCAN", "program": "dft", "known_error": "In our tests on 21 metals, its reflectance near 633 nm missed the measured one by 4 percentage points in the median, but by 19 to 28 in copper, TiN and AuAl₂, and in an earlier test by 38 in VN."}, "notes": ["The spectrum is that of independent particles, without local fields or spin–orbit coupling. The free electrons' damping isn't calculated, but taken as 0.1 eV. The transitions between bands are smeared by 0.1 eV, and their lifetimes, which would smooth peaks and dips, are left out.", "A reflectance is a flat surface's at normal incidence, and the colour is that of its mirror reflection in daylight. They and ε are means over polarisations. The film is free-standing and has that mean ε, and the sunlight is AM1.5G. The sphere is far smaller than the wavelength, and a value for a range is a mean over photon energy.", "The lowest plasmon is taken as the first energy at which ε₁ rises through zero with an ε₂ under 2, or under 5 if that zero is sharp. The strongest peak of energy loss can lie far higher. Over 8 eV ε₁ often grazes zero, so the plasmon can be many eV wide, and another zero could have counted. Its energy hasn't been tested against measurement."], "values": {"unscreened_plasma_energy_of_free_electrons_eV": 4.59, "least_unscreened_plasma_energy_over_polarisations_eV": 3.23, "polarisation_of_plasmon_and_onset": "across c", "lowest_plasmon_eV": 15.14, "interband_onset_eV": null, "reflectance_percent": {"450 nm": 61, "550 nm": 61, "633 nm": 59, "650 nm": 59}, "permittivity_at_633_nm": {"ε1": 11, "ε2": 36}, "interband_ε2": {"0.5 eV": 30, "0.75 eV": 25, "1 eV": 28, "1.25 eV": 31, "1.5 eV": 30, "2 eV": 36, "3 eV": 25, "5 eV": 12}, "colour_CIELAB": {"L*": 82, "a*": -1, "b*": -1, "C*": 1}, "sunlight_absorbed_by_an_opaque_piece_percent": 40, "daylight_through_a_10_nm_film_percent": 12, "width_of_hyperbolic_range_eV": 0.0, "absorption_of_a_small_sphere_in_water_um2_per_um3": {"400 to 700 nm": 8.4, "700 to 1350 nm": 3.7}, "mean_interband_ε2_from_800_to_2500_nm": 28}, "structure": {"cell": {"a": 3.941, "c": 17.229}, "sites": [["Hf", "1a", 0, 0, 0], ["Hf", "1a", 0, 0, 0.2343], ["Hf", "1b", 0.5, 0.5, 0.4974], ["Zr", "1b", 0.5, 0.5, 0.7343], ["Zn", "1b", 0.5, 0.5, 0.2386], ["Ga", "1a", 0, 0, 0.4856], ["Ga", "1a", 0, 0, 0.7388], ["Ga", "1b", 0.5, 0.5, 0.9966], ["Ga", "2c", 0.5, 0, 0.1196], ["Ga", "2c", 0.5, 0, 0.3611], ["Ga", "2c", 0.5, 0, 0.6143], ["Ga", "2c", 0.5, 0, 0.8682]], "relaxed_in": "r²SCAN", "starting_structure": "a calculated one, made by putting other elements into a structure from the Materials Project or the Crystallography Open Database and relaxing it with the learned potential PET-OMat"}, "ground_state": {"method": "r²SCAN", "program": "dft", "energy_above_hull_meV_per_atom": 13, "magnetic_order": "none"}, "notes_on_the_results": {"notes": ["The free electrons' plasma energy is 4.59 eV (5.1 across c and 3.2 along c). The plasmon is given for light polarised across c, where the crystal conducts best. That polarisation's ε₁ first rises through zero at 0.90 eV, but with an ε₂ of 23 that is too damped to count as a plasmon. The lowest zero that is sharp, or has little loss, is the plasmon at 15.14 eV.", "Up to 8 eV, the mean ε₂ of the transitions between bands has a local peak of 36 at 2.0 eV. For light polarised across c, the ε₂ of the transitions between bands is already over 1 at 0.3 eV, the lowest energy that is looked at, so no onset is given. A clear window, in which it stays under 1 just above the plasmon, is looked for only where the plasmon lies under 5 eV.", "The absorption of a small sphere of it in water has no strong, clear peak between 0.5 and 5 eV, but rises to 44 μm² per μm³ by 5 eV. The sphere's plasmon needs ε₁ near −3.5 and a small ε₂.", "From 0.50 eV to 0.90 eV, ε₁ is negative for one polarisation and positive for another, and that is the widest of several such stretches. But to count as hyperbolic it has to be larger in size than ε₂ in both, and no such range is 0.05 eV wide. Within that stretch it comes nearest at 0.80 eV, where ε is −10 + 22i across c and 17 + 41i along c."]}, "run_times": {"this_property": ["r²SCAN single point with independent-particle optics (16 atoms, 256 k-points, 128-point k-mesh for the optics, 225 bands, k·p interpolation between the k-points): 6.7 min on 4 vCPUs (Intel Xeon)."]}}